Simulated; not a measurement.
{"formula": "Gd3NbO7", "space_group": "Pnma", "property": "lattice thermal conductivity", "of": {"temperature_K": 600}, "method": {"name": "the phonons' Boltzmann equation with three-phonon, four-phonon and isotope scattering but none by spins, and wave-like tunnelling between branches, on forces from r²SCAN", "program": "The DFT code, phono3py 4.13 and FourPhonon 1.3, with our own scripts for the force constants", "known_error": "In our tests near 300 K, some in PBEsol, crystals that were too anharmonic for this method or had imaginary modes came out at 0.3 to 4 times the measured value."}, "notes": ["The crystal is taken as perfectly ordered, and any mixing of its elements on one kind of site, as in a solid solution, would usually lower the conductivity, and greatly if their masses differ widely.", "The forces are those of the antiferromagnetic state that was calculated, at 0 K. Heat that the spins carry is left out, and so is their scattering of phonons. That scattering would lower the lattice's part, above all where the spins are disordered. In our test at 300 K, MnF₂, MnO and MnTe, and NiO and Fe₂O₃ with a U, came out at 0.7 to 1.4 times their measured conductivities, but Cr₂O₃ at 3.4 times.", "An element's sites are numbered in the order in which the structure lists them.", "Wavevectors q are in the reciprocal axes of the conventional cell.", "The remaining notes are on the crystal's structure and ground state.", "In a wide-gap oxide of Ti, V, Nb, Ta, Mo or W, the gap in r²SCAN is typically 0 to 15% below the measured edge of absorption, by our tests.", "r²SCAN can choose the wrong magnetic order, or give one to a crystal that really has none."], "caution": "Some of these results are doubtful; see the notes after them.", "structure": {"cell": {"a": 7.479, "b": 10.679, "c": 7.543}, "sites": [["Gd", "4c", 0.0138, 0.25, 0.2066], ["Gd", "8d", 0.2495, 0.5227, 0.0399], ["Nb", "4c", 0.0037, 0.25, 0.7471], ["O", "4c", 0.2479, 0.25, 0.6652], ["O", "8d", 0.0376, 0.126, 0.9521], ["O", "8d", 0.0431, 0.6121, 0.4087], ["O", "8d", 0.2428, 0.6169, 0.7706]], "relaxed_in": "r²SCAN", "starting_structure": "a calculated one from the Materials Project"}, "values": {"conductivity_W_per_m_K": null}, "ground_state": {"method": "r²SCAN", "program": "dft", "energy_above_hull_meV_per_atom": 6, "magnetic_order": "antiferromagnetic", "kind_of_order_is_decided_in_this_method": false}, "notes_on_the_results": {"notes": ["The conductivity isn't settled, since at 600 K the calculated widths of its phonons are on average 8.8% of their frequencies, and we trust this perturbation theory only up to 8%. The fitted force constants give no imaginary phonon.", "The solution itself came to 1.55 W/(m K), as a mean over directions. That and the figures below may be far off, and count as no values. In our tests, crystals that were too anharmonic mostly came out at 0.4 to 0.9 times their measured conductivities, but CuI at 4 times. The force constants were fitted to the forces in 36 randomly displaced supercells, with Born charges found by perturbation theory with PBEsol, on the crystal as relaxed in that.", "By direction, the solution came to 1.82 W/(m K) along a, 1.57 along b and 1.28 along c.", "The heat capacity is 2.84 MJ/(m³ K). In displacements as large as classical thermal motion's, the cubic forces are 20% of the harmonic ones. The strongest bonds set that figure, which says little of a loosely held atom. Over all the modes, most of which carry little heat, the phonons' widths are on average 8.8% of their frequencies. Four-phonon collisions make 19% of the scattering of those that carry the heat.", "Half of the heat is carried by phonons below 62 cm⁻¹, and nine tenths below 410, in a spectrum that reaches 875. Half is carried by free paths of over 3.6 nm, in modes that hold 0.68% of the heat capacity. Half is carried by phonons that are faster than 2.5 km/s, and half by those that live longer than 1.7 ps. These medians follow whichever modes still carry the heat, so more scattering can raise them.", "By frequency, in steps of 100 cm⁻¹ from zero, the shares of the heat are 68, 15, 3, 4, 2, 2 and 1%, with 5% above 700. By branch, counted from the lowest at each wavevector, the first 6 carry 13, 17, 8, 17, 2 and 1%, and the other 126 together 41%.", "These are the 8 modes with the largest shares of the heat on this mesh of 125 wavevectors, each with its number of equivalent wavevectors, its frequency, speed and lifetime, and their joint share: branch 1 at q = (1/5, 0, 0), ×2, 26 cm⁻¹, 2.8 km/s, 19 ps, 4.9%; branch 2 at q = (1/5, 1/5, 0), ×4, 33 cm⁻¹, 2.9 km/s, 10 ps, 4.3%; branch 2 at q = (0, 1/5, 0), ×2, 23 cm⁻¹, 3.6 km/s, 17 ps, 4.2%; branch 4 at q = (0, 1/5, 0), ×2, 37 cm⁻¹, 5.8 km/s, 6.2 ps, 4.1%; branch 4 at q = (1/5, 0, 0), ×2, 50 cm⁻¹, 4.9 km/s, 4.8 ps, 3.7%; branch 2 at q = (1/5, 0, 0), ×2, 33 cm⁻¹, 3.5 km/s, 9.2 ps, 3.6%; branch 4 at q = (1/5, 1/5, 0), ×4, 63 cm⁻¹, 4.7 km/s, 3.2 ps, 3.6%; branch 3 at q = (0, 0, 1/5), ×2, 26 cm⁻¹, 2.9 km/s, 13 ps, 3.3%. The modes nearest Γ also stand for the longer waves that the mesh misses, so their shares, and those of the lowest frequencies, depend on the mesh. The four-phonon rates are sampled at random, so the lifetime and share of a mode that is scattered mostly that way can be far off.", "It would be 12% higher without four-phonon scattering, the same with one isotope of each element, and the same by relaxation times, which treat every collision as resisting the flow. Tunnelling between modes gives 53% of it, or 0.83 W/(m K), which is left out of the shares of the heat above. Our own correction for the longest sound waves, which phono3py's mesh samples poorly, gives 7% of the conductivity. In grains of 100 nm, whose walls scatter every phonon, it is 1.46 W/(m K), or 94% as much. That includes 0.83 W/(m K) of tunnelling, which was calculated again with the walls' scattering added to the modes' widths. Of the heat in those grains, tunnelling aside, half is carried below 64 cm⁻¹ and nine tenths below 475, and the lowest three branches carry 33%. With tunnelling, the conductivity within such a grain is 1.67 W/(m K) along a, 1.47 along b and 1.23 along c. Tunnelling isn't calculated again for the mean values without four-phonon scattering and with one isotope of each element, but is held at 0.83 W/(m K).", "By the fitted force constants, the lowest optical mode at Γ is 28 cm⁻¹, with 52% of its kinetic energy on O (37% on O3) and 48% on Gd (35% on Gd2 and 13% on Gd1); and the lowest mode of the waves that double the cell, at q = (0, 0, 1/2), is 39 cm⁻¹, with 64% of its kinetic energy on Gd (39% on Gd2 and 25% on Gd1) and 34% on O (25% on O3). Under 40 cm⁻¹ the fit can be off by tens of cm⁻¹, and can hide a weak instability. A mode can be low because its atoms are heavy, so these shares needn't show which atom is held most loosely.", "At 600 K its phonons are strongly damped. Heat then also shifts their frequencies, which is left out, and can change the value by a third or more.", "A separate calculation of its harmonic spectrum, by frozen waves, found no imaginary mode at its own wavevectors.", "The remaining notes are on the crystal's structure and ground state.", "The crystal lies 6 meV per atom above another structure of this formula, one from the Materials Project in space group C222_1.", "The magnetic order is undecided, since the lowest states are too close to rank with confidence.", "The gap depends on the order: in r²SCAN and on the same k-points, another state, with a net moment of 7.0 μB per formula unit, has a gap that is 0.12 eV narrower."]}, "run_times": {"this_property": ["Drawing of randomly displaced supercells: 3 s on 4 vCPUs (AMD EPYC).", "r²SCAN single point, 40 runs (spin-polarised): from 44 s (132 atoms, 2 k-points) to 4.3 min (220 atoms, 4 k-points) on 16 vCPUs (AMD EPYC), summing to 72 min.", "PBEsol single point, 2 runs (44 atoms, spin-polarised): 17 s (3×3×3 k-mesh) and 37 s (72 k-points) on 16 vCPUs (AMD EPYC).", "PBEsol relaxation (44 atoms, 3×3×3 k-mesh, spin-polarised, 7 steps): 48 s on 16 vCPUs (AMD EPYC).", "PBEsol single point with band energies, 2 runs (44 atoms, 72 k-points, spin-polarised): 37 s (bands at 5 k-points) and 83 s (bands at 56 k-points) on 16 vCPUs (AMD EPYC).", "PBEsol DFPT permittivity and Born charges with their ground state (44 atoms, 36 k-points, further k-points of its own for the field's response, spin-polarised): 4.2 min on 16 vCPUs (AMD EPYC).", "phono3py and FourPhonon, phonon Boltzmann transport with three-phonon scattering and randomly sampled four-phonon processes, after a fit of force constants to given forces (44 atoms, 125 three-phonon q-points): 12 min on 16 vCPUs (AMD EPYC).", "Together these used 25 vCPU-hours."]}}